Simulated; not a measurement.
{"material": "amorphous SiO₂/largely crystalline HfO₂ with an oxide layer of 50% Be and 50% V, at 10.9×10¹⁴ cations/cm²", "family": "thinner and thicker dipole layers between amorphous silica and largely crystalline hafnia", "design": {"dopant": "V", "codopant": "Be", "share": 50, "cations": 12}, "added_cations_1e14_per_cm2": {"Be": 5.44, "V": 5.44}, "method": "Learned potentials made this structure. NEP89 quenched the two films, and PET-MAD relaxed them, and then, with every mass set to 25 u, melted the middle of the stack at 5000 K, held it at 3200 K for 4.5 ps, cooled it to 1400 K in 9 ps and then to 100 K, and relaxed it. r²SCAN at 500 eV (PAW, Γ point, dipole correction) then relaxed it for up to 12 steps, towards 0.12 eV/Å. Atoms tagged 0 stayed where the potentials put them, and those tagged 2 moved as one body. The undoped stacks' and crystalline oxides' values were calculated beforehand in the DFT code, with the same PAW files. A threshold shift is the vacuum step of a blank, which is the same stack with a layer of HfO₂, less this stack's. The blank's layer has as many cations as this one. What HSE06 adds to the blank is taken from a blank with eight. No cell was tested for whether bonds still join the silica to the hafnia.", "check_against_measurements": "At this dose the method failed its check. With La, Al and Y, mean shifts from the blank were 0.37 V off, where predicting no shift gives 0.29, though the three came out in the measured order. From the stack with no layer, which wasn't the check's zero, they were 0.20 V off. The measured values were interpolated or scaled from other doses, and the other elements and quantities are unchecked at this one. No measured shift was compared for Be. No measured shift was compared for V.", "limits": "There is no silicon channel, gate metal or fixed charge, and the layer was put at the interface by hand. The potentials have no explicit long-range electrostatics. PET-MAD's energies favour large dipoles more than r²SCAN's do, so it probably exaggerates differences between layers. The slab's free faces can set its gap. The melt's height is fixed by an assumed volume for each oxide, which the added thickness mostly repeats.", "note": "This is one small glass. Its step scatters from glass to glass by 0.6 to 1.2 V, depending on the layer, so only the mean of many is a prediction. A state's shares are as the DFT code divides it among the atoms, and another division would give other shares.", "zero_of_the_shifts": "The blank only adds HfO₂ to HfO₂, which should shift nothing, yet its vacuum step lies 0.41 ± 0.05 V from that of the stack with no layer, for an unknown cause. So the zero of these shifts is unsure by about that much, and those from the blank were mostly more negative than the measured ones. This layer's mean shift is negative from the blank and positive from the stack with no layer, so the calculation doesn't show which way it moves a threshold.", "threshold_shift_of_all_cells_V": {"mean": -0.042, "standard_error": 0.078, "cells": 124, "mean_from_the_stack_with_no_layer": 0.357}, "r2SCAN": {"vacuum_step_hafnia_less_silica_eV": -2.338, "slab_gap_eV": 1.567, "highest_filled_state_shares": {"O": 0.94, "Si": 0.03, "Hf": 0.0, "V": 0.0, "Be": 0.02}, "lowest_empty_state_shares": {"O": 0.23, "Si": 0.0, "Hf": 0.03, "V": 0.74, "Be": 0.0}, "threshold_shift_V": 0.415, "largest_force_left_eV_per_angstrom": 0.066, "dopants": {"Be": {"effective_coordination_number": 3.14, "oxygen_bond_angstrom": 1.581, "share_of_its_oxygens_on_Si": 0.5, "share_of_its_oxygens_on_Hf": 0.61}, "V": {"effective_coordination_number": 4.15, "oxygen_bond_angstrom": 1.759, "share_of_its_oxygens_on_Si": 0.04, "share_of_its_oxygens_on_Hf": 0.75}}, "Si_O_Si_bridges": 40, "oxygens_on_one_Si": 16, "O_O_bonds": 0}, "structure_from_the_learned_potentials": {"cell_angstrom": [10.5, 10.5, 30.0], "elements": "O O O O O O Si O Si Si Si O O O O O Si Si Si O O O O O O Si Si Si O O O Si O O O O Si O O O O Si O O O O Si Si O O Si Si O O Si O O O O O Si Si Si Si O O O Si O O O Si O O Hf O O Hf Hf Hf O O O Hf O O O O Hf O O O Hf O O Hf O O O O Hf O Hf O O Hf O O O O O O Hf Hf Hf O Hf Hf O O O Hf Hf O Hf O O O Hf O Hf O O O O O O O O Hf Hf O O Hf O O V Be O O O V O O V O O V O Be O O O O Be V Be O O O Be O V Be O O O", "tags": "010001100100101110101101100111011110100001101111011100001100000110101010222211121121122122122121222111221222211122111111122211121211212121222211111111111111111111111111111111111", "positions_angstrom": [[2.609, 7.785, 8.269], [6.657, 3.238, 16.453], [5.663, 5.964, 8.486], [4.306, 8.141, 6.321], [8.296, 1.01, 6.157], [6.364, 9.083, 12.716], [1.652, 2.654, 17.288], [8.242, 5.737, 7.481], [5.286, 4.387, 8.42], [8.622, 3.584, 11.207], [10.488, 8.053, 6.435], [6.395, 3.799, 7.41], [2.58, 3.736, 12.655], [2.153, 3.563, 5.701], [5.134, 3.837, 9.924], [1.316, 9.872, 9.263], [7.812, 6.652, 11.241], [8.825, 5.439, 5.994], [1.308, 8.274, 9.08], [3.838, 4.085, 7.758], [5.143, 1.223, 10.3], [9.216, 6.546, 15.548], [0.274, 1.742, 5.99], [1.065, 1.152, 16.979], [3.686, 5.994, 17.614], [6.728, 1.001, 6.488], [0.624, 3.317, 6.235], [3.793, 0.291, 15.069], [7.994, 6.837, 9.641], [10.11, 0.545, 10.936], [6.477, 1.127, 8.115], [5.788, 0.155, 9.275], [8.552, 7.816, 12.037], [6.436, 9.495, 10.258], [5.075, 2.83, 12.365], [6.797, 8.0, 7.505], [0.654, 3.5, 9.382], [1.538, 8.068, 5.917], [9.853, 0.628, 8.185], [2.889, 5.972, 6.245], [6.051, 10.086, 6.064], [2.782, 7.587, 11.646], [1.211, 1.979, 9.543], [4.785, 4.361, 5.341], [2.535, 7.835, 13.249], [1.619, 4.504, 10.135], [3.845, 2.998, 13.408], [0.335, 0.63, 9.501], [9.567, 6.902, 5.697], [9.613, 3.63, 9.928], [9.632, 1.054, 12.432], [5.712, 8.491, 11.352], [9.976, 4.324, 5.665], [4.895, 9.647, 8.385], [7.15, 6.618, 8.298], [6.222, 2.207, 5.504], [4.621, 9.507, 14.446], [1.539, 7.727, 10.615], [7.487, 4.775, 5.232], [0.604, 3.731, 7.789], [3.409, 4.463, 6.224], [5.507, 8.925, 7.067], [6.265, 3.812, 5.79], [5.672, 2.646, 10.878], [4.084, 8.472, 11.224], [0.049, 7.833, 8.086], [3.221, 2.959, 17.209], [2.859, 7.511, 6.685], [7.272, 2.752, 10.827], [9.984, 9.557, 6.086], [8.397, 0.111, 12.763], [9.77, 0.587, 6.578], [8.808, 3.601, 22.754], [1.815, 8.852, 22.761], [7.058, 10.265, 23.24], [3.558, 1.206, 24.768], [8.677, 4.739, 19.18], [0.129, 0.962, 19.375], [1.883, 3.662, 20.669], [5.31, 2.353, 24.342], [2.292, 7.941, 18.782], [6.989, 4.652, 21.094], [3.563, 8.897, 24.72], [2.85, 5.644, 13.897], [3.264, 2.197, 20.811], [1.811, 6.13, 22.952], [7.061, 6.456, 24.764], [9.215, 2.314, 18.45], [7.059, 5.015, 23.238], [1.81, 3.602, 22.757], [5.024, 8.229, 17.067], [5.313, 3.599, 22.755], [3.559, 10.265, 23.243], [3.381, 7.494, 20.915], [8.809, 8.85, 22.758], [6.929, 5.909, 19.42], [0.061, 6.456, 24.766], [5.308, 0.878, 22.954], [7.06, 1.207, 24.764], [10.419, 2.203, 20.872], [10.276, 6.042, 19.395], [10.48, 4.772, 21.056], [8.809, 2.353, 24.339], [3.561, 3.648, 24.714], [3.671, 4.637, 21.095], [1.812, 7.601, 24.344], [1.81, 0.88, 22.953], [0.059, 1.208, 24.766], [3.562, 6.454, 24.764], [7.132, 2.034, 20.497], [8.611, 7.238, 19.068], [1.999, 0.173, 19.471], [0.06, 10.266, 23.242], [3.56, 5.015, 23.238], [8.759, 8.673, 20.594], [5.968, 9.594, 19.042], [5.177, 3.141, 20.659], [5.096, 2.371, 17.507], [7.058, 7.408, 20.92], [10.056, 8.864, 14.272], [7.03, 1.264, 17.816], [5.311, 7.602, 24.34], [1.81, 2.352, 24.342], [0.059, 8.898, 24.717], [5.333, 8.499, 20.709], [0.041, 10.042, 21.035], [3.732, 10.015, 21.069], [8.81, 0.877, 22.952], [1.855, 8.961, 20.614], [5.308, 8.85, 22.755], [0.397, 0.013, 15.342], [5.11, 6.855, 19.427], [5.311, 6.127, 22.949], [0.375, 6.029, 17.424], [7.057, 8.898, 24.714], [4.128, 4.19, 14.495], [7.06, 3.649, 24.716], [0.142, 7.63, 20.56], [0.057, 3.649, 24.713], [0.06, 5.017, 23.239], [8.81, 7.602, 24.343], [8.811, 6.129, 22.952], [1.269, 2.807, 18.877], [8.72, 3.332, 20.638], [8.688, 10.335, 19.292], [3.996, 6.955, 15.039], [4.901, 6.731, 16.628], [3.358, 8.477, 14.447], [3.075, 5.966, 11.831], [5.6, 4.008, 18.933], [4.576, 0.829, 16.341], [3.19, 6.62, 19.294], [8.78, 4.221, 16.359], [7.345, 8.706, 15.085], [10.429, 5.238, 16.034], [8.214, 5.11, 11.651], [7.026, 9.962, 21.158], [6.933, 0.438, 19.382], [4.932, 1.4, 19.332], [2.461, 4.585, 11.325], [6.507, 5.906, 17.04], [1.065, 5.619, 14.746], [2.396, 9.88, 15.196], [3.52, 1.54, 14.047], [7.263, 4.668, 16.478], [8.991, 8.297, 15.427], [3.456, 0.803, 20.087], [9.064, 1.431, 15.895], [1.879, 5.462, 19.512], [9.692, 9.284, 16.646], [8.0, 9.19, 12.467], [9.316, 2.68, 12.367], [8.355, 2.429, 16.95], [6.134, 9.149, 14.214], [0.254, 0.929, 13.629], [0.781, 3.675, 16.373], [6.174, 6.928, 11.352]]}, "structure_after_r2SCAN": {"cell_angstrom": [10.5, 10.5, 30.0], "elements": "O O O O O O Si O Si Si Si O O O O O Si Si Si O O O O O O Si Si Si O O O Si O O O O Si O O O O Si O O O O Si Si O O Si Si O O Si O O O O O Si Si Si Si O O O Si O O O Si O O Hf O O Hf Hf Hf O O O Hf O O O O Hf O O O Hf O O Hf O O O O Hf O Hf O O Hf O O O O O O Hf Hf Hf O Hf Hf O O O Hf Hf O Hf O O O Hf O Hf O O O O O O O O Hf Hf O O Hf O O V Be O O O V O O V O O V O Be O O O O Be V Be O O O Be O V Be O O O", "tags": "010001100100101110101101100111011110100001101111011100001100000110101010222211121121122122122121222111221222211122111111122211121211212121222211111111111111111111111111111111111", "positions_angstrom": [[2.609, 7.785, 8.269], [6.449, 3.28, 16.318], [5.663, 5.964, 8.486], [4.306, 8.141, 6.321], [8.296, 1.01, 6.157], [6.312, 9.127, 12.678], [1.43, 2.693, 17.172], [8.242, 5.737, 7.481], [5.286, 4.387, 8.42], [8.608, 3.616, 11.202], [10.488, 8.053, 6.435], [6.395, 3.799, 7.41], [2.522, 3.778, 12.586], [2.153, 3.563, 5.701], [5.13, 3.832, 9.92], [1.332, 9.897, 9.239], [7.797, 6.674, 11.243], [8.825, 5.439, 5.994], [1.303, 8.298, 9.054], [3.838, 4.085, 7.758], [5.161, 1.214, 10.317], [9.05, 6.585, 15.42], [0.274, 1.742, 5.99], [0.839, 1.178, 16.928], [3.466, 6.054, 17.504], [6.728, 1.001, 6.488], [0.624, 3.317, 6.235], [3.673, 0.313, 14.989], [7.986, 6.839, 9.646], [10.099, 0.534, 10.92], [6.477, 1.127, 8.115], [5.793, 0.157, 9.267], [8.511, 7.858, 12.034], [6.457, 9.491, 10.232], [5.023, 2.857, 12.362], [6.797, 8.0, 7.505], [0.622, 3.521, 9.375], [1.538, 8.068, 5.917], [9.853, 0.628, 8.185], [2.889, 5.972, 6.245], [6.051, 10.086, 6.064], [2.755, 7.62, 11.588], [1.186, 2.004, 9.572], [4.785, 4.361, 5.341], [2.455, 7.872, 13.178], [1.576, 4.555, 10.099], [3.765, 3.034, 13.367], [0.334, 0.641, 9.49], [9.567, 6.902, 5.697], [9.578, 3.656, 9.91], [9.605, 1.076, 12.392], [5.697, 8.504, 11.313], [9.976, 4.324, 5.665], [4.895, 9.647, 8.385], [7.15, 6.618, 8.298], [6.222, 2.207, 5.504], [4.517, 9.543, 14.365], [1.499, 7.753, 10.588], [7.487, 4.775, 5.232], [0.604, 3.731, 7.789], [3.409, 4.463, 6.224], [5.507, 8.925, 7.067], [6.265, 3.812, 5.79], [5.656, 2.653, 10.887], [4.07, 8.485, 11.179], [0.049, 7.833, 8.086], [3.002, 2.974, 17.08], [2.859, 7.511, 6.685], [7.253, 2.778, 10.868], [9.984, 9.557, 6.086], [8.348, 0.162, 12.73], [9.77, 0.587, 6.578], [8.559, 3.631, 22.616], [1.566, 8.882, 22.623], [6.809, 10.296, 23.101], [3.309, 1.236, 24.63], [8.438, 4.786, 19.042], [-0.106, 1.006, 19.219], [1.645, 3.71, 20.533], [5.061, 2.383, 24.204], [2.05, 7.988, 18.638], [6.746, 4.694, 20.962], [3.314, 8.927, 24.581], [2.739, 5.664, 13.82], [3.018, 2.246, 20.672], [1.562, 6.16, 22.813], [6.812, 6.487, 24.625], [8.996, 2.376, 18.309], [6.81, 5.046, 23.1], [1.561, 3.632, 22.618], [4.885, 8.275, 16.945], [5.064, 3.629, 22.617], [3.31, 10.295, 23.104], [3.138, 7.53, 20.777], [8.56, 8.88, 22.619], [6.694, 5.958, 19.297], [-0.188, 6.487, 24.627], [5.059, 0.909, 22.815], [6.811, 1.237, 24.626], [10.173, 2.24, 20.726], [10.033, 6.088, 19.251], [10.225, 4.814, 20.918], [8.56, 2.384, 24.201], [3.312, 3.678, 24.575], [3.431, 4.692, 20.957], [1.563, 7.631, 24.205], [1.561, 0.91, 22.815], [-0.19, 1.238, 24.628], [3.313, 6.485, 24.626], [6.892, 2.082, 20.371], [8.374, 7.293, 18.937], [1.764, 0.224, 19.357], [-0.189, 10.297, 23.104], [3.311, 5.046, 23.099], [8.521, 8.73, 20.449], [5.713, 9.659, 18.917], [4.931, 3.185, 20.534], [4.893, 2.43, 17.389], [6.82, 7.461, 20.788], [9.907, 8.914, 14.206], [6.827, 1.322, 17.702], [5.062, 7.632, 24.201], [1.561, 2.383, 24.203], [-0.19, 8.928, 24.579], [5.093, 8.546, 20.571], [-0.206, 10.077, 20.896], [3.496, 10.06, 20.935], [8.561, 0.907, 22.813], [1.605, 9.0, 20.469], [5.059, 8.881, 22.616], [0.296, -0.001, 15.281], [4.88, 6.917, 19.287], [5.062, 6.158, 22.811], [0.171, 6.027, 17.303], [6.808, 8.929, 24.576], [4.007, 4.221, 14.474], [6.811, 3.68, 24.577], [-0.089, 7.68, 20.407], [-0.192, 3.679, 24.574], [-0.189, 5.047, 23.1], [8.562, 7.632, 24.204], [8.562, 6.159, 22.813], [1.031, 2.879, 18.75], [8.493, 3.379, 20.496], [8.446, 10.402, 19.17], [3.883, 6.991, 14.953], [4.736, 6.768, 16.547], [3.274, 8.496, 14.371], [3.057, 6.002, 11.774], [5.36, 4.05, 18.814], [4.435, 0.847, 16.271], [2.946, 6.667, 19.162], [8.587, 4.25, 16.203], [7.231, 8.801, 15.067], [10.254, 5.259, 15.89], [8.211, 5.137, 11.672], [6.78, 10.008, 21.019], [6.68, 0.507, 19.258], [4.707, 1.445, 19.22], [2.438, 4.632, 11.264], [6.328, 5.928, 16.94], [0.939, 5.662, 14.654], [2.288, 9.893, 15.135], [3.403, 1.573, 13.984], [7.073, 4.702, 16.328], [8.862, 8.334, 15.38], [3.216, 0.846, 19.96], [8.855, 1.438, 15.772], [1.634, 5.512, 19.391], [9.612, 9.276, 16.613], [7.954, 9.239, 12.43], [9.325, 2.704, 12.339], [8.158, 2.474, 16.797], [6.041, 9.217, 14.159], [0.216, 0.946, 13.599], [0.568, 3.676, 16.218], [6.158, 6.942, 11.355]]}, "run_times": ["melt and quench of 2 cells with the learned potential PET-MAD, 64 runs (177 atoms): 2,160 to 5,797 s each on 4 vCPUs (AMD EPYC, Intel Xeon).", "r²SCAN relaxation, 128 runs (177 atoms): 133 to 955 s each on 16 vCPUs (AMD EPYC, Intel Xeon).", "HSE06 single point, 4 runs (177 atoms): 702 to 1,275 s each on 16 vCPUs (AMD EPYC, Intel Xeon)."]}